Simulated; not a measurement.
{"formula": "CuGaSeS", "space_group": "I2_12_12_1", "property": "point defect", "of": {"defect": "N on Se's site"}, "method": {"name": "HSE06 supercell at one k-point, with the atoms held where r²SCAN left them after a search in PBEsol, and corrected for its size", "program": "VASP 6.6.1, with our DFT code for the band gap and the permittivities, and pydefect 0.10.1 for the correction", "known_error": "Only two deep acceptors' levels were checked, which were 0.06 and 0.13 eV deeper than measured."}, "notes": ["Charges from +1 to −1 were calculated, in a supercell of 48 atoms whose images lie 10.2 Å apart. There, at one mean-value k-point, away from Γ, VASP relaxed eight defect structures with PBEsol, and then, with r²SCAN, the best at each charge that the defect held. A relaxation stops, often at its first step in the second functional, once it is predicted to gain under 4 meV more in the first or 8 meV in the second, and that gain is counted. One that runs out of steps may have up to 50 meV left. The size correction (after Kumagai and Oba) uses a static permittivity of 10.4 to 11.2 by axis.", "Only the nearest neighbours are listed, so longer bonds may be left out.", "The remaining notes are on the crystal's structure and ground state.", "r²SCAN puts Cu's and Ag's filled d levels too high, so such a compound's gap is typically 0.6 to 1.1 eV too narrow, and can close."], "caution": "Some of these results are doubtful; see the notes after them.", "values": {"host_band_gap_eV": 1.74, "stable_charges": [0, -1], "transition_levels": [{"charges": "0/-1", "above_valence_band_eV": null, "below_conduction_band_eV": null}]}, "structure": {"cell": {"a": 5.437, "b": 5.477, "c": 10.821}, "sites": [["Cu", "4c", 0, 0.25, 0.1101], ["Ga", "4c", 0, 0.25, 0.6216], ["Se", "4a", 0.7593, 0, 0.25], ["S", "4b", 0.25, 0.9949, 0]], "relaxed_in": "r²SCAN", "starting_structure": "a calculated one from the Materials Project"}, "ground_state": {"method": "r²SCAN", "program": "our DFT code", "energy_above_hull_meV_per_atom": 8, "magnetic_order": "none"}, "notes_on_the_results": {"notes": ["VASP then ran HSE06 on two of the defect's structures and on the perfect cell, with the atoms held. Those are the states that were stable in r²SCAN or might become so, and the hybrid hasn't tested any other charge. The valence-band top is the perfect cell's highest level, moved by r²SCAN's step from its k-point to the true top, and the gap of 1.7 eV is HSE06's by our DFT code.", "A carrier is widely spread in the hybrid. In so small a cell its exchange with itself and the size correction then make its level too deep, so that isn't settled. In our tests such acceptors came out 0.15 to 0.35 eV deeper than measured.", "As the Fermi level rises through the gap, the defect's charge goes from 0 to −1. (0/−1) isn't settled, and came out 0.21 eV above the valence-band top and 1.53 eV below the conduction-band bottom. No positive state was found to be stable in the gap.", "Counting from the valence-band top, the study from r²SCAN's energies, in the same gap, has (0/−1) shallow, about 0.06 eV from the valence-band top by a hydrogen-like model.", "At a charge of −1, it has 2 Ga at 1.91 Å and 2 Cu at 2.00 Å, where Se had 2 Ga at 2.41 Å and 2 Cu at 2.42 Å. At a charge of 0, with one unpaired electron and 41% of the atoms' spin on two Cu and one N, it has 2 Ga at 1.92 Å and 2 Cu at 1.99 Å, where Se had 2 Ga at 2.41 Å and 2 Cu at 2.42 Å.", "At a charge of 0 a carrier has a wide orbital, which in so small a cell gains up to 0.14 eV too much by exchange with itself, so it may be bound that much less."]}, "run_times": {"this_property": ["Our DFT code, r²SCAN single point (8 atoms, 72 k-points): 7 s on 4 vCPUs (Intel Xeon 6975P-C).", "Our DFT code, HSE06 single point with band energies (8 atoms, 5×5×5 k-mesh, bands at 1 k-point): 80 s on 16 vCPUs (AMD EPYC).", "Our DFT code, r²SCAN single point with band energies (8 atoms, 128 k-points, bands at 4 k-points): 19 s on 4 vCPUs (AMD EPYC).", "Our DFT code, r²SCAN DFPT Γ-point phonons, permittivity and Born charges with their ground state (8 atoms, 128 k-points, 10×10×10 k-mesh for the density and further k-points of its own for the field's response): 81 s on 16 vCPUs (AMD EPYC).", "pydefect, finite-size charge corrections, 8 runs: 2 to 4 s each on 4 vCPUs, summing to 23 s.", "Its runs, timed or not, include those on the perfect crystal, and the semilocal search for the defect's structures."]}}